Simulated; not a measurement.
{"series": "Scattering at CoSi2(110), with roughness on the atoms' scale", "what_changes": "the roughness", "about": "These values are gathered from the members' own records, and the series may have further members that aren't given here. A pair of members is compared in the methods that have both. The methods disagree on it if two put it in opposite orders, each by more than any stated margin, and it's otherwise too close to tell if one is within that margin. Signs are counted likewise. A percentage is null where the mean size is within the margin. Agreement between methods doesn't show that they're right.", "quantities": [{"quantity": "drift_lost", "methods_and_checks": ["Plane-wave PAW DFT in the DFT code gave the probabilities with which the face reflects each Bloch state at the Fermi level of a half-infinite crystal into each other one. Boltzmann's equation then gave what that costs a current along the face, with the crystal's own band velocities and one mean free path for all states. Nothing is fitted. Structures were relaxed in r²SCAN (with rVV10 under a sheet), in cells about 1 nm wide, but for steps and ordered layers. A learned potential first relaxed any defects and roughness, and annealed or melted any cover that was laid at random, which may have ordered. All methods share those structures. Faces and their endings were chosen by their geometry, and not by their energies. drift_lost is 0 for a face that keeps every electron's velocity along it, and 1 for a diffuse one, and it passes 1 where electrons are turned back. One minus it is the specularity that gives a thick film the same resistivity under Fuchs' boundary condition on this crystal's own Fermi surface. That isn't the one that the free-electron formula would fit, nor the share that keeps its wavevector. The added resistivity times the thickness is for one such face on a film that is much thicker than the mean free path, and doesn't depend on that path. Both are means over the current's directions in the face, unless one is named. A point defect's cross-section is the rise in drift_lost over the flat bare face's, times the area for each defect. The atoms are frozen. Left out are roughness on scales beyond the cell, any conduction by surface states or by a covering layer itself, collisions while an electron lingers at the face, and a thin film's own quantised bands. This method missed its lab check. The main method differed from 14 measured rises in resistivity of thin single-crystal films, of 6 elemental metals, by a factor of 1.8 on average (all too low), with a guessed roughness or cover and the other face diffuse. In the one magnet it was over fourfold too low. It differed from 12 measured effects of covering or roughening a face by a factor of 2.0 on average, and on differences between one metal's covers did hardly better than predicting none. Nearly all of those measurements are from one laboratory. No compound has a firm check. Earlier calculations of scattering at faces missed too. For adsorbates in eight small cells, a cutoff of 570 eV, a thicker slab and a denser self-consistent mesh each moved drift_lost by at most 1.5%, four times the summed k-points by at most 3% (but one bare face's by 7%), and a deeper and finer relaxation by at most 6%. Cells 1.5 times as wide moved it by at most 3% for four rough faces and by +13% for an oxidised one, and raised four lone adsorbates' cross-sections by 0 to 23%. A smearing of 0.2 eV can itself change a face's reflections. Quantum wave packets, in tight-binding models fitted to DFT, were run on wide unrelaxed films 4 to 10 nm thick, with a lifetime of 15 fs. Their rise over the bulk's resistivity was the following multiple of this model's for the same finite film: 1.07 to 1.4 for rough Cu(111) and Cu(100), 1.4 to 1.6 for rough Rh(111), 1.6 to 2.4 for rough Mo(100), 0.8 to 0.9 for flat Cu(111), 1.2 to 1.3 for flat Rh(111), and 1.6 to 1.9 for flat Mo(100). On flat Cu(100) they gave a rise of 2 to 4%, where this model gives under 0.5%."], "members": [{"member": "flat and bare", "note": "In this cell the flat bare face is reconstructed, with its outermost atoms 0.06 Å rms off the crystal's period. It may differ in another cell or when warm.", "r²SCAN": 0.299, "PBEsol": 0.303, "LAK": 0.296}, {"member": "half of a further layer, on random sites"}, {"member": "half of a further layer, as a strip between two straight steps", "note": "A whole layer of the conductor is 1.88 Å thick. Its steps are about 15.9 Å apart. In this cell the flat bare face is reconstructed, with its outermost atoms 0.09 Å rms off the crystal's period. It may differ in another cell or when warm.", "r²SCAN": 0.456, "PBEsol": 0.453, "LAK": 0.452}]}]}